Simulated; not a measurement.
{"formula": "Cu3Ag", "space_group": "Pm-3m", "property": "lattice thermal conductivity", "of": {"temperature_K": 600}, "method": {"name": "the phonons' Boltzmann equation with three-phonon, four-phonon and isotope scattering but none by electrons, and wave-like tunnelling between branches, on forces from r²SCAN", "program": "The DFT code, phono3py 4.13 and FourPhonon 1.3, with our own scripts for the force constants", "known_error": "In our test on six metals, against the lattice's part in published calculations that have the electrons' scattering, three came within 15% and three were about 2 to 4 times too high, and four carbides and nitrides that we checked for their high values were 4 to 9 times too high."}, "notes": ["The conductivity is the ordered model's. Scattering by disorder is left out, so the disordered alloy's may be several times lower, above all where it mixes unlike masses.", "The conductivity is a mean over directions, for the perfect lattice as it is at 0 K, whether or not that survives to this temperature.", "The force constants were fitted to the forces in 72 randomly displaced supercells, without the long-range forces of Born charges, which need a gap.", "In r²SCAN the crystal has no gap, or one of under 0.1 eV. Heat that electrons carry, which is most of a good metal's, is left out, and so is their scattering of phonons. In our test, InAs, InSb and black phosphorus, whose calculated gaps are under 0.1 eV, came within 13% of their measured conductivities. Cu, TiC and θ-TaN came within 15% of the lattice's part in published calculations that have that scattering, but W was 4 times as high. Al was about 2 to 3.5 times as high as published even without it. TiN, HfN, TaC and NbC, which were checked for their high values, were 4 to 9 times as high as published lattice parts.", "The strongest bonds set the cubic forces' share, which says little of a loosely held atom.", "The carriers' medians are weighted by the heat that each mode carries, and that of the free path needn't be the product of the other two. These medians follow whichever modes still carry the heat, so more scattering can raise them.", "Branches are counted from the lowest at each wavevector.", "The phonons' mesh has 3,375 wavevectors, and a listed mode's share of the heat is that of all its equivalent wavevectors together. The modes nearest Γ also stand for the longer waves that the mesh misses, so their shares, and those of the lowest frequencies, depend on the mesh. The four-phonon rates are sampled at random, so the lifetime and share of a mode that is scattered mostly that way can be far off.", "Tunnelling between branches is in the conductivity, and is left out of the shares of the heat and of the medians. Tunnelling isn't calculated again for any figure in grains, with one isotope or without four-phonon scattering.", "The grains' walls are taken to scatter every phonon.", "The heat capacity and the diffusivity too are the vibrations' alone.", "The supercells' electrons are smeared by 0.2 eV, which weakens any anomaly that comes from the Fermi surface.", "Wavevectors q are in the reciprocal axes of the conventional cell."], "caution": "Some of these results are doubtful; see the notes after them.", "structure": {"cell": {"a": 3.727}, "sites": [["Cu", "3c", 0, 0.5, 0.5], ["Ag", "1a", 0, 0, 0]], "relaxed_in": "r²SCAN", "starting_structure": "an ordered model of a disordered alloy, made by putting other elements into a structure from the Materials Project or the Crystallography Open Database and relaxing it with the learned potential PET-OMat"}, "values": {"conductivity_W_per_m_K": 1.9, "isotopically_pure_conductivity_W_per_m_K": 1.9, "conductivity_in_100_nm_grains_W_per_m_K": 1.7, "lattice_thermal_diffusivity_mm2_per_s": 0.59, "isochoric_heat_capacity_MJ_per_m3_K": 3.16, "heat_carriers": {"median_free_path_nm": 3.0, "median_speed_km_per_s": 2.4, "median_lifetime_ps": 1.1, "percent_of_heat_capacity_that_carries_half_the_heat": 2.6}, "frequency_below_which_heat_is_carried_cm-1": {"50%": 74, "90%": 154}, "percent_of_heat_by_frequency_cm-1": {"0 to 20": 5, "20 to 40": 20, "40 to 60": 16, "60 to 80": 16, "80 to 100": 13, "100 to 120": 11, "120 to 140": 6, "140 to 160": 5, "160 to 180": 3, "180 to 200": 2, "over 200": 3}, "percent_of_heat_by_branch": {"1": 23, "2": 20, "3": 30, "4": 3, "5": 8, "6": 5, "7 to 12": 10}, "modes_that_carry_the_most_heat": [{"branch": 3, "at": "q = (1/15, 0, 0)", "equivalent_wavevectors": 6, "frequency_cm-1": 25, "speed_km_per_s": 4.2, "lifetime_ps": 30, "percent_of_heat": 8.8}, {"branch": 3, "at": "q = (1/15, 1/15, 0)", "equivalent_wavevectors": 12, "frequency_cm-1": 40, "speed_km_per_s": 4.6, "lifetime_ps": 6.7, "percent_of_heat": 4.0}, {"branch": 1, "at": "q = (2/15, 1/15, 0)", "equivalent_wavevectors": 24, "frequency_cm-1": 27, "speed_km_per_s": 2.8, "lifetime_ps": 7.4, "percent_of_heat": 2.5}, {"branch": 3, "at": "q = (2/15, 1/15, 0)", "equivalent_wavevectors": 24, "frequency_cm-1": 61, "speed_km_per_s": 4.4, "lifetime_ps": 2.8, "percent_of_heat": 2.4}, {"branch": 3, "at": "q = (2/15, 1/15, 1/15)", "equivalent_wavevectors": 24, "frequency_cm-1": 69, "speed_km_per_s": 4.5, "lifetime_ps": 2.0, "percent_of_heat": 1.7}, {"branch": 1, "at": "q = (1/15, 0, 0)", "equivalent_wavevectors": 6, "frequency_cm-1": 16, "speed_km_per_s": 2.7, "lifetime_ps": 13, "percent_of_heat": 1.6}, {"branch": 2, "at": "q = (1/15, 0, 0)", "equivalent_wavevectors": 6, "frequency_cm-1": 16, "speed_km_per_s": 2.7, "lifetime_ps": 13, "percent_of_heat": 1.6}, {"branch": 2, "at": "q = (1/15, 1/15, 0)", "equivalent_wavevectors": 12, "frequency_cm-1": 23, "speed_km_per_s": 2.7, "lifetime_ps": 7.5, "percent_of_heat": 1.6}], "heat_capacity_weighted_anharmonic_linewidth_percent_of_frequency": 7.9, "cubic_forces_at_classical_thermal_displacements_percent_of_harmonic": 28, "four_phonon_percent_of_heat_carrying_phonons_scattering": 21, "tunnelling_percent_of_conductivity": 14}, "ground_state": {"method": "r²SCAN", "program": "dft", "energy_above_hull_meV_per_atom": 101, "magnetic_order": "none"}, "notes_on_the_results": {"notes": ["The conductivity would be 27% higher without four-phonon scattering, and 1% lower in the relaxation-time approximation.", "Our own correction for the longest sound waves, which phono3py's mesh samples poorly, gives 7% of the conductivity.", "At 600 K its phonons are strongly damped. Heat then also shifts their frequencies, which is left out, and can change the value by a third or more.", "A separate calculation of its harmonic spectrum, by frozen waves, found no imaginary mode at its own wavevectors.", "The remaining notes are on the crystal's structure and ground state.", "Another structure of this formula, one from OQMD in space group P4/nmm, lies 43 meV per atom below the crystal."]}, "run_times": {"this_property": ["Drawing of randomly displaced supercells: 1 s on 4 vCPUs (Intel Xeon).", "r²SCAN single point, 70 runs: from 12 s (20 atoms, 60 k-points) to 88 s (32 atoms, 150 k-points) on 16 vCPUs (AMD EPYC), summing to 29 min.", "r²SCAN single point, 6 runs (16 atoms): from 24 s (4×4×4 k-mesh) to 33 s (84 k-points) on 4 vCPUs (AMD EPYC), summing to 2.8 min.", "phono3py and FourPhonon, phonon Boltzmann transport with three-phonon scattering and randomly sampled four-phonon processes, after a fit of force constants to given forces (4 atoms, 3,375 three-phonon q-points): 2.1 min on 16 vCPUs (Intel Xeon).", "Together these used 8.4 vCPU-hours."]}}